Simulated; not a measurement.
{"formula": "Mg2Si2AsP3", "space_group": "C2", "property": "point defect", "of": {"defect": "Nb on Si's site"}, "method": {"name": "r²SCAN supercell at one k-point, searched from several starting structures in PBEsol, corrected for its size, and set against HSE06's band edges", "program": "VASP 6.6.1, with our DFT code for the band edges and the permittivity, and pydefect 0.10.1 for the correction", "known_error": "Twenty donors' levels were 0.15 eV from measured ones on average, but the seven deeper than 0.1 eV were 0.4 off and the worst 1.4; formation energies were 0.5 eV off for Schottky and Frenkel pairs, nearly all in halides, and a like calculation of neutral oxygen vacancies was 0.8 eV off."}, "notes": ["Charges from +1 to −3 were calculated, in a supercell of 48 atoms whose images lie 10.5 Å apart. There, at one mean-value k-point, away from Γ, VASP relaxed 16 defect structures with PBEsol, and then, with r²SCAN, the best at each charge that the defect held. A relaxation stops, often at its first step in the second functional, once it is predicted to gain under 4 meV more in the first or 8 meV in the second, and that gain is counted. One that runs out of steps may have up to 50 meV left. The size correction (after Kumagai and Oba) uses a static permittivity of 10.2 to 10.6 by axis.", "Where Nb has a partly filled d or f shell, its levels are less sure, since r²SCAN misplaces such a shell.", "The remaining notes are on the crystal's structure and ground state.", "The gap in r²SCAN is typically 20 to 30% too narrow, by our tests."], "caution": "Some of these results are doubtful; see the notes after them.", "values": {"host_band_gap_eV": 1.93, "stable_charges": [1, 0, -1], "transition_levels": [{"charges": "+1/0", "above_valence_band_eV": 0.96, "below_conduction_band_eV": 0.97}, {"charges": "0/-1", "above_valence_band_eV": 1.88, "below_conduction_band_eV": 0.05}], "formation_energy_with_fermi_level_at_valence_band_top_eV": {"+1": 1.51, "0": 2.47, "-1": 4.35, "-2": 7.2}, "formation_energy_with_fermi_level_in_mid_gap_eV": 2.47, "growth_for_these_energies": {"favours_the_defect": "most", "chemical_potentials_from_elements_at_0_K_eV": {"Nb": -1.94, "Si": -0.28}, "in_equilibrium_with": ["solid MgSiP₂ from the Materials Project", "solid Mg₃As₂ from the Materials Project", "solid MgAs₄ from the Materials Project", "solid NbP from the Materials Project"]}, "unpaired_electrons": {"+1": 0, "0": 1, "-1": 2}, "capture_of_a_carrier": {"charge_before": 1, "captures": "electron", "zero_phonon_line_eV": 0.97, "relaxation_energy_eV": 0.14, "mean_phonon_energy_meV": 37, "huang_rhys_factor": 3.7, "classical_barrier_to_nonradiative_capture_eV": 1.26, "emission_peak_if_radiative_eV": 0.83, "emission_width_at_300_K_eV": 0.21}}, "structure": {"cell": {"a": 11.771, "b": 5.752, "c": 5.788, "beta": 118.86}, "sites": [["Mg", "4c", 0.129, 0, 0.8723], ["Si", "4c", 0.127, 0.512, 0.3821], ["As", "2a", 0, 0.2937, 0], ["P", "2b", 0, 0.7171, 0.5], ["P", "4c", 0.2502, 0.2594, 0.7063]], "relaxed_in": "r²SCAN", "starting_structure": "a calculated one from the Open Quantum Materials Database"}, "ground_state": {"method": "r²SCAN", "program": "our DFT code", "energy_above_hull_meV_per_atom": 3, "magnetic_order": "none"}, "notes_on_the_results": {"notes": ["Aligned by the mean electrostatic potential, HSE06's valence-band top lies 0.29 eV below r²SCAN's, and its conduction-band bottom 0.07 eV above r²SCAN's, whose gap is 1.58 eV with the supercell's settings. Unless it is said below, a deep level stays put while those edges move, so its depth changes by that edge's shift.", "At a charge of +1, it has 3 P at 2.39 Å and 1 As at 2.46 Å, where Si had 3 P at 2.26 Å and 1 As at 2.35 Å. At a charge of 0, with one unpaired electron and 83% of the atoms' spin on one Nb, it has 3 P at 2.41 Å and 1 As at 2.49 Å, where Si had 3 P at 2.26 Å and 1 As at 2.35 Å. At a charge of −1, with two unpaired electrons and 86% of the atoms' spin on one Nb, it has 3 P at 2.44 Å and 1 As at 2.52 Å, where Si had 3 P at 2.26 Å and 1 As at 2.35 Å.", "These energies put the crystal 3 meV per atom above its competing phases of other formulas, which is within the functional's error, so it is taken as level with them, which narrows the chemical potentials' range or fixes them.", "At a charge of +1 the defect can capture an electron from the conduction-band bottom, which frees 0.97 eV. The atoms then move, by 1.4 amu^½ Å in mass-weighted distance, and give 0.14 eV to phonons, so the emission peaks at 0.83 eV. Of that relaxation, 0.05 eV is the correction for the cell's size, mostly for the ions' polarisation beyond it. The motion and its forces are only those within the cell. By the forces that set off that motion, the phonons' mean energy is 37 meV, and so the Huang–Rhys factor is 3.7. That makes the band 0.17 eV wide at half its height in the cold, and 0.21 eV at 300 K. The two states' parabolas cross 1.3 eV up, which is the classical barrier to capture without light. Any error in HSE06's gap passes into these energies. Stiff modes rule the phonons' mean energy, so the Huang–Rhys factor is a lower bound. In our tests in GaN, this method's emission peaks were 0.15 to 0.9 eV too low.", "With the Fermi level at the valence-band top, the formation energy is 10.40 eV at a charge of −3. By these runs that charge is never stable, and in a larger cell the defect may not keep it.", "At a charge of −2, where it isn't stable, the last carriers may be the band's own, which only so small a cell holds near the defect. The level (0/−1) lies inside r²SCAN's own conduction band, and would leave the gap if it moved with that edge to HSE06's. The level (0/−1) lies so near the conduction-band bottom that the charge −1 may not be stable. Each charge's spin was chosen in PBEsol, at a k-point that splits degenerate levels, so a higher one may be the true one. Only the nearest neighbours are listed, so longer bonds may be left out."]}, "run_times": {"this_property": ["Our DFT code, r²SCAN single point (8 atoms, 60 k-points): 11 s on 4 vCPUs (AMD EPYC).", "Our DFT code, HSE06 single point with band energies (8 atoms, 60 k-points, bands at 4 k-points): 62 s on 16 vCPUs (AMD EPYC).", "Our DFT code, r²SCAN single point with band energies (8 atoms, 5×5×5 k-mesh, bands at 4 k-points): 10 s on 4 vCPUs (AMD EPYC).", "Our DFT code, r²SCAN DFPT Γ-point phonons, permittivity and Born charges with their ground state (8 atoms, 96 k-points, further k-points of its own for the field's response): 38 s on 16 vCPUs (AMD EPYC).", "pydefect, finite-size charge corrections, 19 runs: 2 to 3 s each on 4 vCPUs (AMD EPYC), summing to 50 s.", "Its runs, timed or not, include those on the perfect crystal, and any on an element, but not those behind its hull of competing phases."]}}